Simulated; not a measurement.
{"formula": "Zr3Ir2CuZnAl2", "space_group": "Amm2", "property": "plasma frequency and Fermi velocity", "method": {"name": "r²SCAN", "program": "The DFT code and BoltzTraP2 26.3.1", "known_error": "In our tests on 28 metals, its plasma frequencies missed the measured ones by 13% in the median and were mostly too high, most of all in the magnets Fe and FeSn, at 1.7 and 2.6 times the measured."}, "notes": ["BoltzTraP2 interpolated the bands from 228 irreducible k-points. The sums over the Fermi surface are at 300 K, without spin–orbit coupling. The plasma frequency is Drude's, unscreened. All electrons are taken to have one mean free path λ, which isn't calculated. Correlations that make electrons heavier are left out."], "values": {"plasma_frequency_eV": 3.57, "rms_fermi_velocity_1e5_m_per_s": 4.4, "resistivity_times_mean_free_path_1e-16_ohm_m2": 18.7, "lowest_plasma_frequency_eV": 1.76, "highest_plasma_frequency_eV": 5.55, "resistivity_times_mean_free_path_along_best_axis_1e-16_ohm_m2": 8.25, "resistivity_times_mean_free_path_along_worst_axis_1e-16_ohm_m2": 59.9}, "structure": {"cell": {"a": 3.427, "b": 12.383, "c": 7.181}, "sites": [["Zr", "2a", 0, 0, 0], ["Zr", "4d", 0, 0.2, 0.382], ["Ir", "4e", 0.5, 0.1699, 0.0833], ["Cu", "2a", 0, 0, 0.5882], ["Zn", "2b", 0.5, 0, 0.3323], ["Al", "4e", 0.5, 0.1258, 0.7154]], "relaxed_in": "r²SCAN", "starting_structure": "a calculated one from the Open Quantum Materials Database"}, "ground_state": {"method": "r²SCAN", "program": "dft", "energy_above_hull_meV_per_atom": 27, "magnetic_order": "none"}, "notes_on_the_results": {"notes": ["The plasma frequency is 5.55 eV along a, 2.06 along c and 1.76 along b, with a root mean square of 3.57. On their own k-mesh, these sums have 0.43 states per eV and atom at the Fermi level.", "The resistivity times λ is 8.25 × 10⁻¹⁶ Ω m² along a, 44.3 along c and 59.9 along b, with a harmonic mean of 18.7."]}, "run_times": {"this_property": ["r²SCAN single point with band energies (9 atoms, 288 k-points, bands at 92 k-points): 31 s on 4 vCPUs (AMD EPYC).", "r²SCAN single point with band energies, 2 runs (9 atoms, 288 k-points): 15 s (bands at 228 k-points) and 26 s (bands at 320 k-points) on 16 vCPUs (AMD EPYC).", "BoltzTraP2, band interpolation and Boltzmann transport, 2 runs (9 atoms): 3 s (5 bands, 92 irreducible k-points) and 4 s (6 bands, 228 irreducible k-points) on 4 vCPUs (Intel Xeon).", "Together these used 13 vCPU-minutes."]}}